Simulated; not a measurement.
{"formula": "Fe3Co4Rh", "space_group": "P4/mmm", "property": "optical response and colour of a metal", "method": {"name": "r²SCAN", "program": "dft", "known_error": "In our tests on 21 metals, its reflectance near 633 nm missed the measured one by 4 percentage points in the median, but by 19 to 28 in copper, TiN and AuAl₂, and in an earlier test by 38 in VN."}, "notes": ["The spectrum is that of independent particles, without local fields or spin–orbit coupling. The free electrons' damping isn't calculated, but taken as 0.1 eV. The transitions between bands are smeared by 0.1 eV, and their lifetimes, which would smooth peaks and dips, are left out.", "A reflectance is a flat surface's at normal incidence, and the colour is that of its mirror reflection in daylight. They and ε are means over polarisations. The film is free-standing and has that mean ε, and the sunlight is AM1.5G. The sphere is far smaller than the wavelength, and a value for a range is a mean over photon energy. The dip is the lowest clear local minimum from 390 to 750 nm, and its place is only rough.", "These are the figures of the magnetic order that is given, and can change much with that order. The plasma energy and colour can be far off if the moments are false.", "The lowest plasmon is taken as the first energy at which ε₁ rises through zero with an ε₂ under 2, or under 5 if that zero is sharp. The strongest peak of energy loss can lie far higher. Over 8 eV ε₁ often grazes zero, so the plasmon can be many eV wide, and another zero could have counted. Its energy hasn't been tested against measurement.", "The remaining notes are on the crystal's structure and ground state.", "r²SCAN puts the magnetic metals Cr, Fe and Co too low in energy beside many of their compounds, so one that has been made can seem unstable, most of all where that element is among its competing phases.", "r²SCAN can give a metal moments that are too large, or that the real one lacks, and can choose the wrong order."], "caution": "The crystal's structure or ground state is in some doubt; see the notes after the results.", "structure": {"cell": {"a": 4.004, "c": 5.866}, "sites": [["Fe", "1a", 0, 0, 0], ["Fe", "1b", 0, 0, 0.5], ["Fe", "1c", 0.5, 0.5, 0], ["Co", "4i", 0, 0.5, 0.2392], ["Rh", "1d", 0.5, 0.5, 0.5]], "relaxed_in": "r²SCAN", "starting_structure": "a calculated one from the Alexandria database"}, "values": {"unscreened_plasma_energy_of_free_electrons_eV": 6.0, "least_unscreened_plasma_energy_over_polarisations_eV": 5.93, "polarisation_of_plasmon_and_onset": "none, as they are those of the mean ε", "lowest_plasmon_eV": 14.98, "interband_onset_eV": null, "reflectance_percent": {"450 nm": 53, "550 nm": 56, "633 nm": 59, "650 nm": 59}, "permittivity_at_633_nm": {"ε1": -3.8, "ε2": 23}, "dip_in_reflectance": {"wavelength_nm": 460, "reflectance_percent": 53}, "interband_ε2": {"0.5 eV": 61, "0.75 eV": 36, "1 eV": 34, "1.25 eV": 25, "1.5 eV": 22, "2 eV": 22, "3 eV": 21, "5 eV": 5.5}, "plasmonic_quality_−ε1/ε2_at_633_nm": 0.17, "colour_CIELAB": {"L*": 80, "a*": 2, "b*": 2, "C*": 3}, "sunlight_absorbed_by_an_opaque_piece_percent": 35, "daylight_through_a_10_nm_film_percent": 21, "width_of_hyperbolic_range_eV": 0.0, "absorption_of_a_small_sphere_in_water_um2_per_um3": {"400 to 700 nm": 13, "700 to 1350 nm": 5.0}, "mean_interband_ε2_from_800_to_2500_nm": 33}, "ground_state": {"method": "r²SCAN", "program": "dft", "energy_above_hull_meV_per_atom": 34, "magnetic_order": "ferromagnetic"}, "notes_on_the_results": {"notes": ["The free electrons' plasma energy is 6.00 eV (5.9 across c and 6.1 along c). The mean ε₁ first rises through zero at 8.85 eV, but with an ε₂ of 2.3 that is too damped to count as a plasmon. With such a loss a zero counts only if its width is under a fifth of its energy, and this one's width is 3.27 eV. The lowest zero that is sharp, or has little loss, is the plasmon at 14.98 eV.", "Up to 8 eV, the mean ε₂ of the transitions between bands has a local peak of 4.6 at 7.5 eV. It is already over 1 at 0.3 eV, the lowest energy that is looked at, so no onset is given. A clear window, in which it stays under 1 just above the plasmon, is looked for only where the plasmon lies under 5 eV.", "The absorption of a small sphere of it in water has no strong, clear peak between 0.5 and 5 eV, but rises to 95 μm² per μm³ by 5 eV. The sphere's plasmon needs ε₁ near −3.5 and a small ε₂.", "From 7.06 eV to 7.32 eV, ε₁ is negative for one polarisation and positive for another, and that is the widest of several such stretches. But to count as hyperbolic it has to be larger in size than ε₂ in both, and no such range is 0.05 eV wide. Within that stretch it comes nearest at 7.20 eV, where ε is 0.18 + 4.0i across c and −0.52 + 3.7i along c.", "The remaining notes are on the crystal's structure and ground state.", "The ground state leaves out spin–orbit coupling, which is strong on Rh, and can change or remove the moments, and with them the order and any gap."]}, "run_times": {"this_property": ["r²SCAN single point with independent-particle optics (8 atoms, 864 k-points, 150 bands, k·p interpolation between the k-points, spin-polarised): 7.0 min on 4 vCPUs (Intel Xeon)."]}}